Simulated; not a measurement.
{"formula": "Zr3CoIn", "space_group": "C2/m", "property": "Bader charges", "method": {"name": "r²SCAN, with Bader's analysis of the density", "program": "our DFT code", "known_error": "In our tests on over 100 crystals, our DFT code's and VASP's mean charges of an element differed by 0.01 e in the median, and by about 0.3 e at most, in perchlorates, where our DFT code's match a calculation with all the electrons."}, "notes": ["Sites are numbered by element in the order of the structure's list, and are given only where an element's atoms differ by 0.05 e or more.", "A Bader charge is not an oxidation state: in a salt it's usually smaller, and in an alloy it also counts how the atoms share the space.", "Our own script averages the atoms' charges, and gives any maximum of the density on a bond between two like atoms of a non-metal or metalloid to those atoms.", "Electrons between the atoms, as in an electride, count as an atom's unless the density has a maximum there.", "The remaining notes are on the crystal's structure and ground state.", "r²SCAN puts the magnetic metals Cr, Fe and Co too low in energy beside many of their compounds, so one that has been made can seem unstable, most of all where that element is among its competing phases.", "r²SCAN can give a metal moments that are too large, or that the real one lacks, and can choose the wrong order."], "caution": "The crystal's structure or ground state is in some doubt; see the notes after the results.", "structure": {"cell": {"a": 11.138, "b": 3.312, "c": 11.375, "beta": 103.15}, "sites": [["Zr", "4i", 0.006, 0, 0.3193], ["Zr", "4i", 0.2856, 0, 0.7574], ["Zr", "4i", 0.3826, 0, 0.0753], ["Co", "4i", 0.0854, 0, 0.094], ["In", "4i", 0.3503, 0, 0.4673]], "relaxed_in": "r²SCAN", "starting_structure": "a calculated one from the Alexandria database"}, "values": {"mean_charges_e": {"Zr": 0.86, "Co": -1.75, "In": -0.83}, "charges_of_unlike_sites_e": {"Zr1": 0.61, "Zr2": 0.86, "Zr3": 1.12}, "mean_basin_volumes_Å3": {"Zr": 18.7, "Co": 20.2, "In": 25.8}}, "ground_state": {"method": "r²SCAN", "program": "our DFT code", "energy_above_hull_meV_per_atom": 113, "magnetic_order": "antiferromagnetic", "kind_of_order_is_decided_in_this_method": false}, "notes_on_the_results": {"notes": ["The remaining notes are on the crystal's structure and ground state.", "The magnetic order is undecided, since the lowest states are too close to rank with confidence."]}, "run_times": {"this_property": ["Our DFT code, r²SCAN single point with Bader charges (20 atoms, 320 k-points, spin-polarised): 2.3 min on 16 vCPUs (AMD EPYC)."]}}